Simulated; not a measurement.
{"formula": "SrNi2In9", "space_group": "P6/mmm", "property": "Bader charges", "method": {"name": "r²SCAN, with Bader's analysis of the density", "program": "our DFT code", "known_error": "In our tests on over 100 crystals, our DFT code's and VASP's mean charges of an element differed by 0.01 e in the median, and by about 0.3 e at most, in perchlorates, where our DFT code's match a calculation with all the electrons."}, "notes": ["Sites are numbered by element in the order of the structure's list, and are given only where an element's atoms differ by 0.05 e or more.", "A Bader charge is not an oxidation state: in a salt it's usually smaller, and in an alloy it also counts how the atoms share the space.", "Our own script averages the atoms' charges, and gives any maximum of the density on a bond between two like atoms of a non-metal or metalloid to those atoms.", "Electrons between the atoms, as in an electride, count as an atom's unless the density has a maximum there."], "structure": {"cell": {"a": 8.739, "c": 4.293}, "sites": [["Sr", "1a", 0, 0, 0], ["Ni", "2c", "1/3", "2/3", 0], ["In", "3f", 0.5, 0, 0], ["In", "6m", 0.2074, 0.4148, 0.5]], "relaxed_in": "r²SCAN", "starting_structure": "a calculated one from the Alexandria database"}, "values": {"mean_charges_e": {"Sr": 1.4, "Ni": -0.54, "In": -0.04}, "charges_of_unlike_sites_e": {"In1": 0.1, "In2": -0.1}, "mean_basin_volumes_Å3": {"Sr": 24.1, "Ni": 15.5, "In": 25.4}}, "ground_state": {"method": "r²SCAN", "program": "our DFT code", "energy_above_hull_meV_per_atom": 46, "magnetic_order": "none"}, "run_times": {"this_property": ["Our DFT code, r²SCAN single point with Bader charges (12 atoms, 432 k-points): 43 s on 4 vCPUs (AMD EPYC)."]}}